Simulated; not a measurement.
{"step": "CH3CH2CHC* → CH3CHCHC* + H*", "face": "CoSi₂(111)", "about": "Part of a network of reactions for the thermal atomic layer deposition of CoSi2 on itself. The slab was cut from the crystal at rev-vdW-DF2's lattice (a = 5.349 Å), and is 10.7 Å thick, with its lowest 50% of atoms held and Si outermost. In rev-vdW-DF2 it had the lowest surface energy of 18 endings of 9 low-index faces that aren't polar, each in its smallest cell, at chemical potentials midway between those of the film's equilibria with its two neighbouring solids. In rev-vdW-DF2's tests of this slab with Cl, CO and an adatom, a finer k-mesh than the energies' moved an energy of adsorption by up to 0.02 eV (1.6%), a wider cell (where the site was the same) by 0.01 eV (1.2%), and more held layers by 0.09 eV (7.5%), where the percentages are of those energies' mean size.", "method": "Plane-wave PAW DFT in our DFT code. rev-vdW-DF2 made the structures and vibrations, from starts that learned potentials proposed, and r²SCAN+rVV10, optB88-vdW and RPBE are single points on those structures. optB88-vdW is close kin to rev-vdW-DF2, so their agreement shows little, and RPBE has no dispersion, so it binds large fragments too weakly. A star marks what is adsorbed. Each fragment is alone in its cell on a clean face, where a film that grows is crowded and rough. Energies are electronic, with no zero-point energy unless they say so. The slab is Co36Si72, with its lowest 54 atoms held, in a cell of 1.12 nm² by 30 Å, with a dipole correction. Its k-mesh is 2×2 shifted for structures and 3×3 shifted for energies, which are extrapolated from a Gaussian smearing of 0.2 eV. Each energy had a search for lower electronic states. rev-vdW-DF2's also tested for a magnet, and the other methods have spin only where it found one. Wavenumbers are with the slab held still, so by the reduced mass the stretch of a bond to one of its atoms is too low, by up to about half where that atom is much the lighter. Reactants and products are each at their lowest found, and apart, from runs that aren't among those timed here. Atoms count as bonded within 1.22 times the sum of their covalent radii plus 0.1 Å, and hollows of different stacking aren't told apart.", "search": "The learned potential PET-MAD began 18 scans and 40 guesses with the bonds half made, and refined the lowest, which it also tried at 24 other places. Another learned potential climbed from 32 copies of the lowest tops. DFT tried 3 of the lowest paths, and a lower one may exist. Moves between sites and conformers are taken to be faster than the step. One calculator jumped between all these structures, which is the likely cause of any warning on its trajectory's energy.", "known_errors": ["Against 15 barriers of small molecules on Ru, Rh, Ir and NiAl, derived from measurements (three are those of functionals that match molecular beams, one of them RPBE), the mean absolute error was 0.41 eV (46% of the mean size) in rev-vdW-DF2, 0.50 (55%) in r²SCAN+rVV10, 0.35 (39%) in optB88-vdW and 0.16 (18%) in RPBE. On average rev-vdW-DF2 put the 7 from the gas 0.56 eV (77%) too low, the 5 splittings on the surface 0.29 eV (31%) too low and the 3 recombinations 0.28 eV (22%) too high. In rev-vdW-DF2, 29 differences between them of over 0.2 eV (0.87 on average) were 58% off, and 86% had the right sign. So rev-vdW-DF2 missed our pass mark (0.2 eV and 25%, with differences under 50% off and 85% right in sign). RPBE met it. Trends between faces are barely tested. No measured case had a halogen, a precursor or a large ligand, or was on Mo or a silicide.", "A random 162 steps were searched again on PET-MAD alone, about three times as hard and from another seed. In rev-vdW-DF2 its top was over 0.1 eV lower (about 14% of a typical barrier) in 24, and that much higher in 11. Only 10 of the lower ones were converged saddles that lead to the products, and those were at most 0.5 eV lower.", "As a test of the program alone, VASP made r²SCAN+rVV10 single points on the same structures for 1099 steps of smaller fragments without spin. Its barriers differed from our DFT code's by a mean 0.004 eV (0.6% of their mean size), and by at most 0.03."], "outcome": "The top is a saddle that was converged on DFT's forces, with a negative curvature along its mode. DFT relaxations from its two sides gave the structures before and after it. Those could stop at 0.05 eV/Å, so either may be a shelf and no true minimum.", "top_above_the_reactants_eV": {"rev-vdW-DF2": 0.98, "r²SCAN+rVV10": 0.94, "optB88-vdW": 1.01, "RPBE": 1.07, "range": "0.13 eV, 13% of their mean size (0.07 eV without RPBE)"}, "reaction_energy_eV": {"rev-vdW-DF2": 0.05, "r²SCAN+rVV10": -0.11, "optB88-vdW": 0.12, "RPBE": 0.28, "range": "0.39 eV, 279% of their mean size (0.23 eV without RPBE)", "signs": "differ"}, "rates": {"about": "By transition-state theory, at kT/h over the highest in free energy of the top and the two sides, with no tunnelling, diffusion or count of equivalent paths. Where two fragments meet, a constant is per site, and is to be multiplied by both coverages. The adsorbate's atoms vibrate harmonically on a rigid slab, with imaginary modes and those under 50 cm⁻¹ raised to that, which understates the entropy of what is loosely bound.", "°C": [200, 300, 400], "forward": {"rev-vdW-DF2_zero_point_change_to_the_top_eV": -0.16, "rev-vdW-DF2_prefactor_over_the_top_at_300_°C_per_s": "2.1e+12", "log10_rate_constant_per_s": {"rev-vdW-DF2": [3.5, 5.1, 6.2], "r²SCAN+rVV10": [3.9, 5.4, 6.5], "optB88-vdW": [3.1, 4.8, 5.9], "RPBE": [2.6, 4.3, 5.6], "range": [1.3, 1.1, 0.9], "range_without_RPBE": [0.8, 0.6, 0.6]}}, "backward": {"rev-vdW-DF2_zero_point_change_to_the_top_eV": -0.03, "rev-vdW-DF2_prefactor_over_the_top_at_300_°C_per_s": "2.1e+13", "log10_rate_constant_per_s": {"rev-vdW-DF2": [3.6, 5.3, 6.6], "r²SCAN+rVV10": [2.4, 4.3, 5.7], "optB88-vdW": [4.0, 5.6, 6.8], "RPBE": [5.2, 6.7, 7.7], "range": [2.8, 2.4, 2.0], "range_without_RPBE": [1.6, 1.3, 1.1]}}}, "in_rev-vdW-DF2": {"apart": {"CH3CH2CHC*": "C to 1 Co and 1 Si", "CH3CHCHC*": "C to 1 Co and 1 Si; C to 1 Si", "H*": "H to 1 Co and 1 Si"}, "along_the_path": {"before": {"eV_against_the_top_on_the_structures_mesh": -0.99, "parting_C4–H6_Å": 1.1, "bonded": "C to 1 Co and 1 Si"}, "top": {"eV_against_the_top_on_the_structures_mesh": 0.0, "parting_C4–H6_Å": 1.77, "bonded": "C to 1 Co and 1 Si; H to 1 Si"}, "after": {"eV_against_the_top_on_the_structures_mesh": -0.25, "parting_C4–H6_Å": 2.96, "bonded": "C to 1 Co and 1 Si; H to 1 Si"}}, "at_the_top": {"bonds_to_the_slab_Å": {"C1–Si(s)": [1.84], "C1–Co(s)": [1.86], "H6–Si(s)": [1.59]}, "own_bonds_Å": {"C1–C2": 1.38, "C2–C4": 1.4, "C4–C7": 1.49}, "bader_charge_e": -1.19, "bader_charges_e": {"C1": -0.93, "C2": 0.01, "C4": -0.02, "C7": 0.03}, "work_function_eV": {"clean": 5.15, "with_it": 4.29}, "d_band_centre_of_the_bonded_atoms_when_clean_eV": -1.26, "largest_move_of_a_slab_atom_Å": 0.17, "wavenumbers_cm-1": "595i 57 118 157 174 246 300 318 408 487 657 690 814 903 958 1036 1099 1201 1225 1340 1350 1397 1421 1444 1554 2918 2986 3002 3012 3032", "structure_Å": "C1 0.00 0.00 1.15; C2 0.49 -0.12 2.44; H3 -0.03 -0.76 3.17; C4 1.75 0.37 2.78; H5 2.14 1.21 2.20; H6 2.68 -0.57 1.61; C7 2.41 0.12 4.10; H8 3.50 0.07 4.00; H9 2.20 0.97 4.78; H10 2.04 -0.80 4.57; Co(s) 0.67 0.47 -0.52; Si(s) -1.37 -0.68 0.12; Si(s) 2.63 -0.65 0.03"}}, "run_times": ["a search for a fragment's poses with the learned potential PET-MAD (118 atoms): 722 s on 16 vCPUs (AMD EPYC).", "a search for a step's saddles with the learned potential PET-MAD (118 atoms): 1,250 s on 16 vCPUs (AMD EPYC).", "rev-vdW-DF2 search for a saddle and its ends in our DFT code, with the learned potential PET-MAD choosing the steps (118 atoms): 1,051 s on 16 vCPUs (AMD EPYC).", "rev-vdW-DF2 relaxation of a slab in our DFT code (108 atoms): 32 s on 16 vCPUs (AMD EPYC).", "rev-vdW-DF2 single point on a slab in our DFT code, with a search for lower electronic states, 3 runs (108 to 118 atoms): 27 to 1,226 s each on 16 vCPUs (AMD EPYC, Intel Xeon).", "r²SCAN+rVV10 single point on a slab in our DFT code, with a search for lower electronic states, 2 runs (108 to 118 atoms): 159 to 919 s each on 16 vCPUs (AMD EPYC, Intel Xeon).", "optB88-vdW single point on a slab in our DFT code, with a search for lower electronic states, 2 runs (108 to 118 atoms): 43 to 58 s each on 16 vCPUs (AMD EPYC).", "RPBE single point on a slab in our DFT code, with a search for lower electronic states, 2 runs (108 to 118 atoms): 38 to 49 s each on 16 vCPUs (AMD EPYC).", "searches for saddles and their ends with a learned potential, and not DFT (118 atoms): 8 s on one shared H100.", "rev-vdW-DF2 force constants of an adsorbate by finite differences in our DFT code, 2 runs (118 atoms): 468 to 1,630 s each on 16 vCPUs (AMD EPYC, Intel Xeon)."]}